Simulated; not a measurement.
{"formula": "BaCo4Ge6", "space_group": "I-42m", "property": "Bader charges", "method": {"name": "r²SCAN, with Bader's analysis of the density", "program": "our DFT code", "known_error": "In our tests on over 100 crystals, our DFT code's and VASP's mean charges of an element differed by 0.01 e in the median, and by about 0.3 e at most, in perchlorates, where our DFT code's match a calculation with all the electrons."}, "notes": ["A Bader charge is not an oxidation state: in a salt it's usually smaller, and in an alloy it also counts how the atoms share the space.", "Our own script averages the atoms' charges, and gives any maximum of the density on a bond between two like atoms of a non-metal or metalloid to those atoms.", "Electrons between the atoms, as in an electride, count as an atom's unless the density has a maximum there.", "The remaining notes are on the crystal's structure and ground state.", "r²SCAN puts the magnetic metals Cr, Fe and Co too low in energy beside many of their compounds, so one that has been made can seem unstable, most of all where that element is among its competing phases."], "caution": "The crystal's structure or ground state is in some doubt; see the notes after the results.", "values": {"mean_charges_e": {"Ba": 1.1, "Co": -0.21, "Ge": -0.04}, "mean_basin_volumes_Å3": {"Ba": 21.0, "Co": 12.6, "Ge": 17.6}}, "structure": {"cell": {"a": 6.423, "c": 8.568}, "sites": [["Ba", "2a", 0, 0, 0], ["Co", "8i", 0.1625, 0.1625, 0.4085], ["Ge", "4c", 0, 0.5, 0], ["Ge", "8i", 0.1848, 0.1848, 0.6911]], "relaxed_in": "r²SCAN", "starting_structure": "a calculated one from the Open Quantum Materials Database"}, "ground_state": {"method": "r²SCAN", "program": "our DFT code", "energy_above_hull_meV_per_atom": 155, "magnetic_order": "ferromagnetic", "kind_of_order_is_decided_in_this_method": false}, "notes_on_the_results": {"notes": ["The remaining notes are on the crystal's structure and ground state.", "The magnetic order is undecided, since the lowest states are too close to rank with confidence. DFT often gives a metal weak moments that the real one lacks, so this one's may not be real."]}, "run_times": {"this_property": ["Our DFT code, r²SCAN single point with Bader charges (11 atoms, 8×8×8 k-mesh, spin-polarised): 55 s on 16 vCPUs (AMD EPYC)."]}}